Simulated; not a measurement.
{"formula": "La2YGa2", "space_group": "C2/m", "property": "electric field gradients and quadrupole couplings", "method": {"name": "r²SCAN", "program": "dft", "known_error": "In our tests on 74 crystals, 83 quadrupole couplings of various elements lay typically 10% from the measured ones, and within 25% four times in five, though small ones can be far off."}, "notes": ["The gradients are for atoms at rest. Vzz is the tensor's principal value of largest size. A coupling is the size of eQVzz/h, for the isotope's tabulated quadrupole moment Q (Stone, IAEA, INDC(NDS)-0833, 2021). A site's number counts its element's sites in the structure's order."], "caution": "Some of these results are doubtful; see the notes after them.", "structure": {"cell": {"a": 12.241, "b": 4.791, "c": 11.343, "beta": 120.86}, "sites": [["La", "4i", 0.0241, 0, 0.1827], ["La", "4i", 0.1885, 0, 0.6012], ["Y", "4i", 0.2954, 0, 0.1412], ["Ga", "4i", 0.3736, 0, 0.9292], ["Ga", "4i", 0.4619, 0, 0.5888]], "relaxed_in": "r²SCAN", "starting_structure": "a calculated one from the Alexandria database"}, "values": {"sites": {"La1": {"Vzz_1e21_V_per_m2": 15.9, "asymmetry": 0.02, "isotope": "139La", "quadrupole_coupling_size_MHz": 79.0, "highest_NQR_line_MHz": 16.9}, "La2": {"Vzz_1e21_V_per_m2": -1.9, "asymmetry": 0.52, "isotope": "139La", "quadrupole_coupling_size_MHz": 9.48, "highest_NQR_line_MHz": 1.97}, "Y": {"Vzz_1e21_V_per_m2": -1.82, "asymmetry": 0.63}, "Ga1": {"Vzz_1e21_V_per_m2": 6.39, "asymmetry": 0.04, "Vzz_axis": "at 12° to its shortest bond (to Ga)", "isotope": "69Ga", "quadrupole_coupling_size_MHz": 26.4, "highest_NQR_line_MHz": 13.2}, "Ga2": {"Vzz_1e21_V_per_m2": 1.99, "asymmetry": 0.93, "Vzz_axis": "along c", "isotope": "69Ga", "quadrupole_coupling_size_MHz": 8.21, "highest_NQR_line_MHz": 4.66}}}, "ground_state": {"method": "r²SCAN", "program": "dft", "energy_above_hull_meV_per_atom": 68, "magnetic_order": "none"}, "notes_on_the_results": {"notes": ["By Löwdin's projections, Ga1's p orbital along the axis of Vzz holds 0.76 electrons, and the two across it 0.88 each on average; Ga2's p orbital along the axis of Vzz holds 0.77 electrons, and the two across it 0.86 each on average. These counts move charge from anions to cations, so they compare only between sites with like neighbours, and to about 0.03 electron. In our tests an imbalance of under 0.2 electron followed the gradient poorly.", "At La1, La2 and Y, a coarser mesh of k-points may change the gradient by up to a quarter, or by 0.04 × 10²¹ V/m² where it is small.", "Where the asymmetry is near 1, Vzz's sign and axis say little."]}, "run_times": {"this_property": ["r²SCAN single point with electric field gradients, 2 runs (10 atoms): 33 s (800 k-points) and 53 s (1,512 k-points) on 16 vCPUs (Intel Xeon).", "r²SCAN single point (10 atoms, 384 k-points): 23 s on 16 vCPUs (Intel Xeon).", "Together these used 29 vCPU-minutes."]}}